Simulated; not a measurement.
{"formula": "AgBi2Se3Cl", "space_group": "P2_1/m", "property": "band gap", "method": {"name": "HSE06, without phonons or spin–orbit coupling, but for the values that name the coupling", "program": "dft", "known_error": "In our tests on 56 compounds of Tl, Pb or Bi, HSE06 without spin–orbit coupling missed the measured gap by 0.5 eV on average, and was usually too wide."}, "notes": ["HSE06's band edges were sought on its k-mesh, at points where the ground state's bands lie at or near their edges, and where its own levels pointed to a narrower gap. So a place that symmetry doesn't fix is usually taken from those bands, and is only rough.", "The change that spin–orbit coupling makes to the gap is from HSE06 made self-consistent with it.", "In our tests on 16 gaps under 4 eV, HSE06 with the coupling was 0.2 eV narrower than measured on average, and it can be 1 eV narrower in an ionic crystal.", "Coordinates of k are in the reciprocal axes of the conventional cell."], "values": {"band_gap_eV": 1.1, "gap_type": "indirect", "valence_top_at": "near k = (0.5, 0.18, 0)", "conduction_bottom_at": "zone-boundary point k = (0.5, 0, −0.5)", "least_direct_gap_eV": 1.65, "least_direct_gap_at": "Γ", "band_gap_with_spin_orbit_eV": 0.82, "least_direct_gap_with_spin_orbit_eV": 1.04}, "structure": {"cell": {"a": 8.025, "b": 4.105, "c": 11.145, "beta": 104.13}, "sites": [["Ag", "2e", 0.0488, 0.25, 0.4136], ["Bi", "2e", 0.1912, 0.25, 0.9329], ["Bi", "2e", 0.5334, 0.25, 0.3425], ["Se", "2e", 0.0458, 0.25, 0.151], ["Se", "2e", 0.2024, 0.25, 0.6649], ["Se", "2e", 0.69, 0.25, 0.5884], ["Cl", "2e", 0.5948, 0.25, 0.9021]], "relaxed_in": "r²SCAN+rVV10", "starting_structure": "a measured one from the Crystallography Open Database"}, "ground_state": {"method": "r²SCAN+rVV10", "program": "dft", "energy_above_hull_meV_per_atom": 0, "band_gap_eV": 0.72, "band_gap_with_spin_orbit_eV": 0.49, "magnetic_order": "none"}, "run_times": {"this_property": ["HSE06 single point with band energies, 2 runs (14 atoms): 24 s (12 k-points, bands at 3 k-points) and 66 s (48 k-points, bands at 8 k-points) on 16 vCPUs (AMD EPYC).", "HSE06 single point (14 atoms, 48 k-points): 4.0 min on 16 vCPUs (AMD EPYC).", "HSE06+SOC single point with band energies (14 atoms, 12 k-points, bands at 3 k-points): 2.5 min on 32 vCPUs (AMD EPYC).", "Together these used 2.8 vCPU-hours."]}}